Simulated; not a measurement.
{"formula": "LaSnSbO6", "space_group": "P312", "property": "Seebeck coefficient against doping and temperature", "of": {"carriers": "electrons"}, "method": {"name": "Boltzmann equation at a constant relaxation time, on r²SCAN's bands with spin–orbit coupling", "program": "The DFT code and BoltzTraP2 26.3.1", "known_error": "In our only tests with gaps over 1 eV in r²SCAN, on three oxides and TiCoSb, whose gaps reach 2.2 eV, it fell short of all 14 measured coefficients, typically by a third."}, "notes": ["BoltzTraP2 interpolated the bands from 124 k-points that symmetry leaves distinct, and misses further points near the edges by about 1 meV.", "Each mass is that of one parabolic band with as many electrons and the same conductivity or Seebeck coefficient.", "The values without an axis are for grains of all orientations side by side.", "While one sign of carrier conducts, the coefficient depends on how the relaxation time changes with energy, and not on its length. The second set of values has scattering in proportion to the density of states, which in doped crystals missed measurements by more, nearly always falling short, and sometimes had the wrong sign.", "The highest power factor is sought among the dopings of 10¹⁷ to 10²¹ per cm³ that give the coefficient the carriers' own sign, and leave the Fermi level within 0.5 eV of the gap.", "Doping only moves the Fermi level in the static crystal's bands, which is crude at 10²¹ per cm³. Phonon drag and polarons are left out, and whether the crystal can be so doped or so heated isn't calculated.", "The remaining notes are on the crystal's structure and ground state.", "The gap in r²SCAN is typically 20 to 30% too narrow, by our tests."], "caution": "Some of these results are doubtful; see the notes after them.", "structure": {"cell": {"a": 5.343, "c": 5.206}, "sites": [["La", "1a", 0, 0, 0], ["Sn", "1d", "1/3", "2/3", 0.5], ["Sb", "1f", "2/3", "1/3", 0.5], ["O", "6l", 0.3731, 0.0105, 0.2858]], "relaxed_in": "r²SCAN", "starting_structure": "a calculated one, made by putting other elements into a structure from the Materials Project or the Crystallography Open Database and relaxing it with the learned potential PET-OMat"}, "values": {"net_doping_per_cm3": [1e+18, 1e+19, 1e+20, 1e+21], "seebeck_coefficient_microvolt_per_K": {"300 K": [-395, -205, -65, null], "600 K": [-486, -291, -119, null], "900 K": [-540, -344, -161, null]}, "seebeck_coefficient_with_scattering_by_density_of_states_microvolt_per_K": {"300 K": [-344, -161, -38, null], "600 K": [-434, -240, -78, null], "900 K": [-485, -289, -111, null]}, "seebeck_coefficient_by_axis_microvolt_per_K": {"a": {"300 K": [-395, -205, -65, null], "600 K": [-486, -291, -120, null], "900 K": [-541, -344, -162, null]}, "c": {"300 K": [-394, -205, -64, null], "600 K": [-485, -290, -118, null], "900 K": [-538, -342, -159, null]}}, "conductivity_over_relaxation_time_1e18_per_ohm_m_s": {"300 K": [0.059, 0.59, 5.4, null], "600 K": [0.056, 0.56, 5.3, null], "900 K": [0.053, 0.53, 5.0, null]}, "conductivity_over_relaxation_time_by_axis_1e18_per_ohm_m_s": {"a": {"300 K": [0.063, 0.63, 5.9, null], "600 K": [0.061, 0.6, 5.7, null], "900 K": [0.057, 0.57, 5.4, null]}, "c": {"300 K": [0.051, 0.5, 4.6, null], "600 K": [0.048, 0.48, 4.4, null], "900 K": [0.045, 0.45, 4.2, null]}}, "fermi_level_above_the_conduction_band_bottom_eV": {"300 K": [-0.05, 0.02, 0.16, null], "600 K": [-0.16, -0.04, 0.14, null], "900 K": [-0.29, -0.11, 0.12, null]}, "conductivity_mass_in_electron_masses": {"300 K": [0.48, 0.48, 0.52, null], "600 K": [0.5, 0.5, 0.54, null], "900 K": [0.53, 0.53, 0.56, null]}, "seebeck_mass_in_electron_masses": {"300 K": [0.46, 0.47, 0.48, null], "600 K": [0.47, 0.47, 0.48, null], "900 K": [0.48, 0.48, 0.49, null]}, "highest_power_factor_over_relaxation_time_1e10_W_per_m_K2_s": {"300 K": 2.8, "600 K": 7.6, "900 K": 13}, "doping_at_that_power_factor_per_cm3": {"300 K": 3e+19, "600 K": 8e+19, "900 K": 1e+20}, "seebeck_coefficient_at_that_power_factor_microvolt_per_K": {"300 K": -131, "600 K": -136, "900 K": -140}, "gap_of_these_bands_eV": 4.0}, "ground_state": {"method": "r²SCAN", "program": "dft", "energy_above_hull_meV_per_atom": 0, "magnetic_order": "none"}, "notes_on_the_results": {"notes": ["The bands have a gap of 4.00 eV, against a gap of 4.00 eV without spin–orbit coupling. r²SCAN puts empty f bands too low and filled ones too high, so these results would be unreliable if the narrow f bands of La lay near a band edge, which this calculation doesn't tell.", "Within 0.3 eV of their bottom, the conduction bands have minima at Γ (one valley).", "A null Seebeck coefficient at one doping is where the Fermi level would lie over 0.5 eV beyond the gap, which wasn't calculated."]}, "run_times": {"this_property": ["r²SCAN+SOC single point with band energies, 2 runs (9 atoms, 81 k-points): 14 s (bands at 44 k-points) and 19 s (bands at 114 k-points) on 16 vCPUs (Intel Xeon).", "r²SCAN+SOC single point with band energies (9 atoms, 81 k-points, bands at 6 k-points): 22 s on 4 vCPUs (Intel Xeon).", "BoltzTraP2, band interpolation and Boltzmann transport (9 atoms, 20 bands, 124 irreducible k-points): 11 s on 4 vCPUs (AMD EPYC).", "BoltzTraP2, band interpolation and search for valleys (9 atoms, 20 bands, 124 irreducible k-points): 5 s on 4 vCPUs (AMD EPYC).", "Together these used 11 vCPU-minutes."]}}